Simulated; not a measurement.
{"material": "amorphous Zn₅₇In₂₉Ga₁₄ oxide", "family": "amorphous oxide semiconductors", "design": {"base": "Zn", "second": "Ga", "second_percent": 14, "third": "In", "third_percent": 29, "fourth": null, "fourth_percent": 0}, "nominal_atomic_percent": {"Ga": 6.32, "In": 13.09, "O": 54.85, "Zn": 25.73}, "method": "One cell of this glass, which learned potentials quenched from the melt and DFT then relaxed. One cell's values scatter about the glass's. Springs kept the hot anions from pairing. So fast a quench leaves more disorder than a real glass has, and the composition may really crystallise or unmix. VASP then calculated the cells in r²SCAN+rVV10 at one k-point, without spin. A cell counts as relaxed if no force is over 0.15 eV/Å. A learned potential proposes how the ions follow a strain or a field, and directions in which it slides are pinned. That can leave one cell's modulus a fifth too high. The moduli are Voigt's averages, an upper bound. Neighbours are counted within 1.32 times the cation's usual distance to its three nearest anions, and their means are over the cations. The mean bond length averages each kind of bond's median. The formation energy is from the elements' crystals and molecules, whose runs had their own cutoff and k-meshes, with no correction. The electrons' responses are plain r²SCAN's. ε∞ is from our DFT code, by perturbation theory on a 3×3×3 mesh, with the cells as VASP had relaxed them. The ions' part of κ is VASP's, with Born charges from a finite field at one k-point. The spectrum is VASP's, of independent electrons on a 3×3×3 mesh, with the empty bands raised by HSE06's shift. Tauc's line is fitted where α is 30,000 to 200,000 per cm, and no gap is given where it ends well below the cells' lowest transitions. The index is at 633 nm, from our DFT code's ε∞, with that spectrum's dispersion.", "check_against_measurements": {"summary": "Against measurements on dense films and bulk glasses of oxides and oxynitrides, this method's mean error, and its root-mean-square error in a change, were: density 1% low and 5% (45 cases); Young's modulus 18% low and 21% (29 cases); index 1% high and 3% (34 cases); dielectric constant κ 3% low and 37% (76 cases); Tauc gap 13% low and 23% (31 cases, and 1 with no value). Over amorphous materials of all sorts, they were 1% high and 2% for 50 bond lengths, and 1% high and 13% for 53 coordination numbers. No formation energy or thermal conductivity was compared. Those cases had ε∞ from VASP's finite field at one k-point, so the index and κ with our DFT code's ε∞ haven't been compared with measurements.", "properties": {"density": {"bar": "met", "least_change_taken_as_resolved": "12%"}, "Young's modulus": {"bar": "missed, with an error in a change of 21% (23% among films), against a bar of 11% and 64% for predicting no change", "least_change_taken_as_resolved": "26%"}, "refractive index": {"bar": "missed, with an error in a change of 4.1% among films, against a bar of 3.5% and 19% for predicting no change", "least_change_taken_as_resolved": "7%"}, "dielectric constant κ": {"bar": "missed, with an error in a change of 37% (45% among films), against a bar of 15% and 90% for predicting no change", "least_change_taken_as_resolved": "57%"}, "mean bond length": {"bar": "missed, with an error in a change of 2.7% among films, against a bar of 2% and 22% for predicting no change", "least_change_taken_as_resolved": "4%"}, "mean coordination number": {"bar": "missed, with an error in a change of 13% (15% among films), against a bar of 10% and 69% for predicting no change", "least_change_taken_as_resolved": "17%"}}}, "atoms_in_the_cell": {"Ga": 6, "In": 12, "O": 52, "Zn": 25}, "density_g_per_cm3": 5.914, "youngs_modulus_gpa": 90.095, "mean_coordination": 4.628, "mean_bond_length_angstrom": 2.026, "formation_energy_ev_per_atom": -1.675, "static_dielectric_constant": 13.963, "refractive_index": 2.128, "bulk_modulus_gpa": 106.626, "shear_modulus_gpa": 33.143, "electronic_dielectric_constant": 4.25, "hse06_gap_between_levels_at_gamma_ev": 2.312, "failures": [], "structure_from_the_learned_potential": {"cubic_cell_side_angstrom": 10.645, "positions_angstrom": {"Ga": [[10.24, 9.504, 3.979], [9.628, 2.021, 3.355], [10.382, 5.662, 9.057], [3.673, 0.788, 3.822], [8.706, 8.207, 9.093], [2.459, 6.373, 5.095]], "In": [[7.045, 0.218, 3.416], [6.288, 0.264, 9.596], [3.096, 9.252, 6.373], [10.423, 4.222, 5.741], [0.991, 0.948, 5.914], [0.495, 9.97, 8.909], [3.314, 3.113, 6.197], [5.797, 3.185, 8.13], [2.357, 8.71, 2.816], [5.138, 5.562, 10.045], [10.056, 5.499, 3.109], [0.039, 3.47, 0.724]], "O": [[7.358, 1.105, 0.558], [5.97, 9.267, 2.649], [10.096, 0.729, 7.722], [0.645, 5.288, 1.488], [9.488, 8.349, 5.181], [8.965, 2.839, 6.473], [5.137, 1.446, 2.837], [2.15, 10.128, 10.161], [7.559, 7.654, 7.566], [4.536, 1.67, 10.14], [1.491, 6.052, 9.367], [9.971, 5.716, 7.23], [6.341, 7.288, 5.084], [8.703, 4.074, 1.431], [9.071, 6.609, 9.994], [7.217, 10.486, 5.553], [10.256, 8.346, 8.075], [5.558, 2.662, 5.376], [1.57, 9.607, 4.776], [2.555, 1.861, 4.717], [2.222, 7.375, 6.675], [6.908, 1.353, 7.959], [0.725, 5.98, 4.78], [10.067, 0.679, 4.595], [8.501, 5.175, 4.829], [7.783, 2.191, 3.57], [3.55, 5.134, 5.889], [3.736, 4.825, 0.823], [6.137, 6.567, 0.962], [10.57, 3.516, 3.757], [1.688, 2.417, 10.614], [10.362, 1.52, 1.66], [3.162, 7.526, 1.261], [9.997, 3.878, 9.433], [1.181, 2.979, 6.769], [6.527, 4.744, 6.869], [4.915, 9.745, 0.104], [0.371, 8.476, 2.599], [4.223, 1.82, 7.474], [6.615, 4.094, 9.869], [2.86, 0.068, 2.282], [8.608, 6.812, 2.334], [4.768, 9.762, 7.698], [7.121, 8.932, 9.765], [3.973, 4.369, 8.638], [4.395, 10.128, 4.936], [5.662, 5.065, 3.482], [8.805, 9.928, 2.661], [4.308, 7.238, 9.04], [2.019, 10.62, 7.485], [9.698, 9.439, 10.477], [3.535, 7.278, 3.904]], "Zn": [[5.171, 8.459, 4.148], [7.442, 3.435, 5.447], [5.54, 0.647, 6.417], [5.416, 5.512, 5.458], [2.115, 6.004, 0.566], [4.521, 0.646, 1.169], [4.495, 6.068, 2.211], [0.055, 7.457, 6.395], [7.977, 5.745, 0.713], [8.446, 0.932, 6.649], [7.492, 2.965, 0.485], [3.424, 8.59, 10.289], [9.499, 8.294, 1.442], [7.299, 6.295, 3.657], [8.052, 5.909, 6.803], [9.029, 0.256, 0.922], [2.939, 6.05, 8.081], [10.249, 2.599, 8.12], [6.206, 8.497, 0.907], [7.713, 8.602, 5.833], [3.335, 3.277, 10.237], [3.415, 0.596, 8.825], [5.812, 3.146, 3.456], [1.583, 0.798, 0.971], [5.824, 8.229, 8.28]]}}, "structure_relaxed_by_dft": {"cubic_cell_side_angstrom": 10.617, "positions_angstrom": {"Ga": [[10.215, 9.474, 3.965], [9.596, 2.022, 3.351], [10.356, 5.646, 9.036], [3.65, 0.798, 3.811], [8.693, 8.188, 9.068], [2.457, 6.356, 5.069]], "In": [[7.021, 0.22, 3.393], [6.266, 0.256, 9.563], [3.094, 9.232, 6.363], [10.407, 4.211, 5.726], [0.983, 0.965, 5.908], [0.501, 9.945, 8.875], [3.315, 3.106, 6.211], [5.805, 3.168, 8.123], [2.349, 8.686, 2.792], [5.113, 5.543, 10.025], [10.018, 5.498, 3.097], [0.038, 3.456, 0.733]], "O": [[7.315, 1.091, 0.582], [5.948, 9.242, 2.64], [10.072, 0.727, 7.701], [0.641, 5.278, 1.482], [9.456, 8.319, 5.166], [8.955, 2.829, 6.449], [5.122, 1.447, 2.83], [2.147, 10.103, 10.129], [7.548, 7.631, 7.551], [4.55, 1.687, 10.113], [1.502, 6.022, 9.33], [9.959, 5.694, 7.207], [6.313, 7.264, 5.089], [8.684, 4.06, 1.462], [9.058, 6.6, 9.99], [7.192, 10.46, 5.527], [10.25, 8.312, 8.048], [5.526, 2.667, 5.368], [1.568, 9.578, 4.753], [2.54, 1.876, 4.719], [2.218, 7.365, 6.649], [6.916, 1.345, 7.943], [0.718, 5.969, 4.756], [10.032, 0.678, 4.596], [8.469, 5.162, 4.814], [7.747, 2.196, 3.57], [3.537, 5.124, 5.888], [3.722, 4.799, 0.83], [6.116, 6.546, 0.954], [10.562, 3.512, 3.742], [1.668, 2.4, 10.559], [10.341, 1.51, 1.658], [3.159, 7.512, 1.242], [9.934, 3.868, 9.434], [1.187, 2.989, 6.779], [6.519, 4.729, 6.876], [4.894, 9.725, 0.1], [0.368, 8.408, 2.592], [4.226, 1.8, 7.467], [6.616, 4.1, 9.856], [2.842, 0.069, 2.27], [8.567, 6.802, 2.321], [4.764, 9.726, 7.679], [7.106, 8.914, 9.746], [3.971, 4.345, 8.603], [4.384, 10.112, 4.927], [5.641, 5.057, 3.475], [8.784, 9.909, 2.652], [4.296, 7.207, 9.001], [2.018, 10.599, 7.46], [9.687, 9.422, 10.439], [3.536, 7.252, 3.871]], "Zn": [[5.158, 8.441, 4.147], [7.423, 3.425, 5.426], [5.526, 0.643, 6.395], [5.41, 5.49, 5.469], [2.107, 5.996, 0.56], [4.513, 0.657, 1.163], [4.468, 6.06, 2.216], [0.071, 7.436, 6.361], [7.942, 5.716, 0.705], [8.432, 0.918, 6.618], [7.467, 2.954, 0.507], [3.42, 8.564, 10.233], [9.471, 8.267, 1.424], [7.26, 6.29, 3.636], [8.044, 5.889, 6.783], [9.005, 0.258, 0.905], [2.937, 6.02, 8.026], [10.205, 2.601, 8.113], [6.191, 8.476, 0.903], [7.684, 8.581, 5.817], [3.313, 3.267, 10.202], [3.392, 0.609, 8.818], [5.794, 3.147, 3.441], [1.563, 0.789, 0.969], [5.813, 8.185, 8.247]]}}, "run_times": ["r²SCAN response to a field in our DFT code, 4 runs (95 to 102 atoms): 28 to 37 s each on one H100."]}